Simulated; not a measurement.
{"formula": "Y3Co2Ge3", "space_group": "Cmcm", "property": "vacancy", "of": {"defect": "Co vacancy", "charge": 0}, "method": {"name": "r²SCAN supercell, relaxed in a fixed cell", "program": "dft", "known_error": "In 25 pure metals the vacancy's energy was 0.3 eV from the measured one on average and up to 1.1 eV off; no alloy or metallic compound was checked, and of magnetic compounds only two oxides, whose O vacancies were 0.3 and 0.9 eV too high."}, "notes": ["It is in an antiferromagnetic supercell of 96 atoms that repeats every 10.5 Å.", "The remaining notes are on the crystal's structure and ground state.", "r²SCAN puts the magnetic metals Cr, Fe and Co too low in energy beside many of their compounds, so one that has been made can seem unstable, most of all where that element is among its competing phases.", "r²SCAN can give a metal moments that are too large, or that the real one lacks, and can choose the wrong order."], "caution": "Some of these results are doubtful; see the notes after them.", "values": {"formation_energy_with_its_atom_put_in_its_element_eV": 0.95, "the_same_with_no_atom_moved_eV": 1.04, "element_as": "ferromagnetic fcc Co (space group Fm-3m, lower in r²SCAN than its usual form)", "change_of_net_moment_muB": 1.1}, "structure": {"cell": {"a": 4.191, "b": 10.47, "c": 13.938}, "sites": [["Y", "4c", 0, 0.1367, 0.25], ["Y", "8f", 0, 0.4157, 0.1096], ["Co", "8f", 0, 0.29, 0.5867], ["Ge", "4c", 0, 0.8336, 0.25], ["Ge", "8f", 0, 0.122, 0.0411]], "relaxed_in": "r²SCAN", "starting_structure": "a calculated one from the Materials Cloud three-dimensional crystals database, as copied in the data set Massive Atomic Diversity"}, "ground_state": {"method": "r²SCAN", "program": "dft", "energy_above_hull_meV_per_atom": 11, "magnetic_order": "antiferromagnetic"}, "notes_on_the_results": {"notes": ["Relaxing moves the nearest atoms: 4 Ge by between 0.02 Å inwards and 0.11 Å outwards.", "A learned potential (PET-OMat) gave DFT its first guess, and found no other low minimum by pushing the atoms around this vacancy.", "The crystal lies above a mixture that has elemental Co, so Co's chemical potential in it may be above the element's, which would raise the energy by as much."]}, "run_times": {"this_property": ["The learned potential PET-OMat, relaxations of a supercell with a vacancy (95 atoms, 1 defect position): 42 s on 16 vCPUs (AMD EPYC).", "r²SCAN relaxation in a fixed cell, 2 runs (12 k-points, spin-polarised, 4 steps): 5.8 min (96 atoms) and 6.4 min (95 atoms) on 16 vCPUs (Intel Xeon).", "r²SCAN single point, 4 runs (spin-polarised): from 33 s (32 atoms, 36 k-points) to 29 min (95 atoms, 72 k-points) on 16 vCPUs (Intel Xeon), summing to 38 min.", "Together these used 14 vCPU-hours.", "Its runs, timed or not, include those on the perfect crystal, but not any shared ones behind its element's energy."]}}